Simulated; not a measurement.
{"formula": "CaIrZn2", "space_group": "Cmcm", "property": "electric field gradients and quadrupole couplings", "method": {"name": "r²SCAN", "program": "dft", "known_error": "These runs use's own PAW data, which differ from the ground state's."}, "notes": ["The gradients are for atoms at rest. Vzz is the tensor's principal value of largest size. A coupling is the size of eQVzz/h, for the isotope's tabulated quadrupole moment Q (Stone, IAEA, INDC(NDS)-0833, 2021).", "Spin–orbit coupling is left out, which can move the gradients at and beside Ir. In our tests it moved some heavy elements' by next to nothing, and Bi's in Bi₂Se₃ by over half."], "caution": "Some of these results are doubtful; see the notes after them.", "values": {"sites": {"Ca": {"Vzz_1e21_V_per_m2": 3.2, "asymmetry": 0.94, "isotope": "43Ca", "quadrupole_coupling_size_MHz": 3.15, "highest_NQR_line_MHz": 0.611}, "Ir": {"Vzz_1e21_V_per_m2": 3.07, "asymmetry": 0.8, "Vzz_axis": "along b", "isotope": "191Ir", "quadrupole_coupling_size_MHz": 60.5, "highest_NQR_line_MHz": 33.3}, "Zn": {"Vzz_1e21_V_per_m2": 5.17, "asymmetry": 0.18, "isotope": "67Zn", "quadrupole_coupling_size_MHz": 15.2, "highest_NQR_line_MHz": 4.54}}}, "structure": {"cell": {"a": 4.176, "b": 10.26, "c": 7.055}, "sites": [["Ca", "4c", 0, 0.066, 0.25], ["Ir", "4c", 0, 0.7827, 0.25], ["Zn", "8f", 0, 0.345, 0.0602]], "relaxed_in": "r²SCAN", "starting_structure": "a calculated one from the Open Quantum Materials Database"}, "ground_state": {"method": "r²SCAN", "program": "dft", "energy_above_hull_meV_per_atom": 66, "magnetic_order": "none"}, "notes_on_the_results": {"notes": ["At Ir, a coarser mesh of k-points changes the gradient by 10%.", "By Löwdin's projections in the DFT code, Ir's d orbitals hold 8.62 electrons, and dxy + dx²−y² − (dxz + dyz)/2 − dz² is −0.03, with z along the axis of Vzz. These counts move charge from anions to cations, so they compare only between sites with like neighbours, and to about 0.03 electron. A positive imbalance makes Vzz more positive, but uneven p orbitals, which aren't counted, often outweigh it.", "The gradient at Ir is less sure than the known error says.", "At Ca and Zn, a coarser mesh of k-points may change the gradient by up to a quarter, or by 0.04 × 10²¹ V/m² where it is small.", "Where the asymmetry is near 1, Vzz's sign and axis say little.", "The remaining notes are on the crystal's structure and ground state.", "The crystal lies 66 meV per atom above another structure of this formula, one built by analogy with a form of CaIrGa₂, in space group Pnma."]}, "run_times": {"this_property": ["r²SCAN single point with electric field gradients (8 atoms, 2,700 k-points): 2.0 min on 4 vCPUs (Intel Xeon).", "r²SCAN single point with electric field gradients on a coarser k-mesh as a check (8 atoms, 1,344 k-points): 28 s on 4 vCPUs (Intel Xeon).", "r²SCAN single point (8 atoms, 576 k-points): 24 s on 4 vCPUs (AMD EPYC).", "Together these used 12 vCPU-minutes."]}}